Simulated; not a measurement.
{"formula": "FrK2Au3Bi2", "space_group": "R-3m", "property": "phonon spectrum", "method": {"name": "harmonic phonons by finite displacements in r²SCAN+rVV10", "program": "The DFT code for the forces and phonopy 4.13 for the interpolation, with our own scripts for the force constants and sums", "known_error": "In our tests of r²SCAN on insulators without moments, the highest optical frequency at Γ, without any longitudinal shift, was typically 1.3% from the measured one (91 crystals) and the entropy at 298 K 1.2% (62), with nine in ten within about 6 and 4%, but one soft polar mode was 30% too low."}, "notes": ["The force constants are from frozen waves at 4 distinct wavevectors, on a superlattice that is at least 12 Å across.", "The LO–TO splitting is from Born charges and ε∞ found by perturbation theory with r²SCAN.", "The optical frequencies at Γ are without the shift of the longitudinal modes.", "The sums over the modes are given whether or not the crystal survives to each temperature, and leave out anharmonicity and thermal expansion.", "An instability between the calculated wavevectors could be missed, as could a weak one to a uniform strain.", "The Debye temperature is that of a Debye spectrum with the same mean frequency, and can lie far from the usual one, which rests on the sound waves.", "The dispersion's lines are in the reciprocal axes of the conventional cell, and run from Γ up to the wave that doubles the primitive cell. A point with * is interpolated, which is least sure for the lowest branches, and can make a real mode imaginary. At ζ = 0 the longitudinal modes have their shift for that direction.", "Wavevectors q are in the reciprocal axes of the conventional cell.", "The vibrations are calculated without spin–orbit coupling, which can shift them with such heavy atoms.", "The remaining notes are on the crystal's structure and ground state.", "Nearly all the compounds of Fr from which the hull is built are copies of like elements' compounds, so a missing competing phase is likelier than usual.", "Without spin–orbit coupling, the gap in r²SCAN+rVV10 of a compound of Pb, Bi or Po can be far wider than the real one, as it is in PbTe and Bi₂Te₃.", "With spin–orbit coupling a gap in r²SCAN+rVV10 is usually too narrow, so it needn't be nearer the real one than the gap without."], "values": {"has_imaginary_modes": false, "highest_frequency_cm-1": 167, "optical_frequencies_at_gamma_cm-1": [28, 29, 29, 39, 41, 46, 46, 54, 54, 72, 72, 84, 105, 105, 106, 106, 114, 131, 132, 132, 162], "highest_longitudinal_frequency_at_gamma_cm-1": 167, "frequencies_at_zone_boundary_cm-1": {"q = (0, 1/2, 1)": [16, 19, 28, 30, 33, 33, 35, 40, 41, 44, 45, 46, 74, 81, 89, 97, 100, 106, 113, 114, 125, 132, 148, 157], "q = (1/2, 0, 1/2)": [17, 26, 26, 30, 33, 33, 36, 36, 37, 44, 49, 50, 76, 81, 89, 99, 100, 104, 112, 112, 124, 133, 149, 158], "q = (0, 0, 3/2)": [23, 23, 28, 30, 30, 38, 40, 41, 41, 41, 50, 50, 76, 76, 84, 105, 105, 105, 105, 116, 133, 133, 133, 166]}, "dispersion_cm-1": {"(ζ, 0, 0)": {"ζ = 0": [0, 0, 0, 28, 29, 30, 39, 41, 46, 48, 54, 54, 72, 72, 84, 105, 106, 106, 108, 114, 131, 132, 139, 162], "ζ = 3/8*": [16, 23, 26, 28, 29, 34, 36, 36, 42, 44, 47, 50, 75, 82, 90, 95, 99, 107, 112, 112, 126, 133, 148, 159], "ζ = 3/4*": [18, 20, 27, 28, 28, 32, 39, 39, 44, 46, 48, 49, 76, 82, 83, 98, 101, 109, 109, 115, 127, 133, 141, 163], "ζ = 9/8*": [18, 19, 26, 29, 29, 34, 40, 40, 43, 45, 50, 50, 75, 77, 83, 102, 102, 108, 108, 119, 129, 133, 135, 165], "ζ = 3/2": [16, 19, 28, 30, 33, 33, 35, 40, 41, 44, 45, 46, 74, 81, 89, 97, 100, 106, 113, 114, 125, 132, 148, 157]}, "(ζ, ζ, 0)": {"ζ = 0": [0, 0, 0, 28, 29, 30, 39, 41, 46, 48, 54, 54, 72, 72, 84, 105, 106, 106, 108, 114, 131, 132, 139, 162], "ζ = 1/6*": [14, 20, 25, 25, 29, 31, 36, 38, 44, 44, 48, 52, 76, 80, 86, 98, 98, 110, 111, 113, 127, 132, 146, 160], "ζ = 1/4*": [19, 23, 25, 27, 32, 34, 36, 36, 41, 43, 46, 50, 81, 81, 89, 93, 98, 106, 112, 114, 125, 131, 150, 157], "ζ = 1/3*": [19, 21, 25, 30, 30, 36, 36, 38, 39, 41, 46, 50, 81, 85, 87, 90, 102, 103, 114, 114, 125, 131, 153, 154], "ζ = 1/2": [16, 19, 28, 30, 33, 33, 35, 40, 41, 44, 45, 46, 74, 81, 89, 97, 100, 106, 113, 114, 125, 132, 148, 157]}, "(0, 0, ζ)": {"ζ = 0": [0, 0, 0, 29, 29, 33, 41, 43, 46, 46, 54, 54, 72, 72, 92, 105, 105, 106, 106, 114, 131, 132, 132, 167], "ζ = 3/8*": [8, 8, 12, 29, 29, 33, 41, 43, 46, 46, 53, 53, 72, 72, 89, 105, 105, 106, 106, 118, 130, 132, 132, 167], "ζ = 3/4*": [15, 15, 21, 29, 29, 35, 41, 43, 45, 45, 51, 51, 74, 74, 84, 104, 104, 106, 106, 123, 127, 132, 132, 167], "ζ = 9/8*": [21, 21, 26, 29, 29, 36, 41, 42, 42, 42, 50, 50, 76, 76, 84, 104, 104, 105, 105, 119, 131, 133, 133, 166], "ζ = 3/2": [23, 23, 28, 30, 30, 38, 40, 41, 41, 41, 50, 50, 76, 76, 84, 105, 105, 105, 105, 116, 133, 133, 133, 166]}}, "density_of_states": {"bin_width_cm-1": 10, "percent_of_modes": [0, 5, 13, 15, 15, 2, 0, 5, 8, 6, 6, 8, 4, 5, 3, 3, 2]}, "mean_frequency_cm-1": 73, "mean_frequency_by_element_cm-1": {"Fr": 43, "K": 102, "Au": 57, "Bi": 83}, "debye_temperature_of_the_mean_frequency_K": 140, "widest_gap_cm-1": 18, "branch_groups": [{"branches": 12, "range_cm-1": [0, 54], "kinetic_energy_percent": {"Au": 57, "Fr": 24, "Bi": 17}}, {"branches": 12, "range_cm-1": [72, 167], "kinetic_energy_percent": {"K": 48, "Bi": 33, "Au": 18}}], "zero_point_energy_meV_per_atom": 13.5, "vibrational_free_energy_meV_per_atom": {"50 K": 10, "100 K": -2, "200 K": -43, "298 K": -96, "600 K": -302, "1000 K": -635}, "vibrational_entropy_J_per_K_mol_atoms": {"50 K": 16.4, "100 K": 30.2, "200 K": 46.5, "298 K": 56.2, "600 K": 73.5, "1000 K": 86.3}, "isochoric_heat_capacity_J_per_K_mol_atoms": {"50 K": 17.2, "100 K": 22.3, "200 K": 24.2, "298 K": 24.6, "600 K": 24.9, "1000 K": 24.9}, "isochoric_specific_heat_at_298_K_J_per_g_K": 0.15, "mean_on_site_force_constant_N_per_m": {"Fr": 26, "K": 25, "Au": 63, "Bi": 107}, "rms_displacement_along_one_axis_at_298_K_Å": {"Fr": 0.164, "K": 0.167, "Au": 0.192, "Bi": 0.147}, "rms_displacement_along_one_axis_at_0_K_Å": {"Fr": 0.045, "K": 0.068, "Au": 0.049, "Bi": 0.039}, "rms_displacement_by_axis_at_298_K_Å": {"Fr": {"c": 0.19, "perpendicular to c": 0.148}, "K": {"c": 0.16, "perpendicular to c": 0.171}, "Au": {"c": 0.171, "perpendicular to c": 0.201}, "Bi": {"c": 0.128, "perpendicular to c": 0.155}}}, "structure": {"cell": {"a": 6.359, "c": 22.23}, "sites": [["Fr", "3a", 0, 0, 0], ["K", "6c", 0, 0, 0.4233], ["Au", "9d", 0.5, 0, 0.5], ["Bi", "6c", 0, 0, 0.259]], "relaxed_in": "r²SCAN+rVV10", "starting_structure": "a guess, made by putting other elements into another crystal's structure, with its cell estimated from like compounds, by learned potentials and a fit to DFT's volumes"}, "ground_state": {"method": "r²SCAN+rVV10", "program": "dft", "energy_above_hull_meV_per_atom": 0, "magnetic_order": "none"}, "notes_on_the_results": {"notes": ["The zone's boundary is listed only where a wave doubles the cell. The softest mode there has 55% of its kinetic energy on Au, 24% on Bi and 21% on Fr. Au moves furthest."]}, "run_times": {"this_property": ["r²SCAN+rVV10 single point (8 atoms, 256 k-points): 2.6 min on 4 vCPUs (Intel Xeon).", "r²SCAN+rVV10 single point, 31 runs: from 89 s (8 atoms, 256 k-points) to 8.5 min (16 atoms, 128 k-points) on 16 vCPUs, summing to 2.0 h.", "r²SCAN DFPT permittivity and Born charges with their ground state (8 atoms, 108 k-points, 600-point k-mesh for the field's response in a reduced basis): 7.2 min on 16 vCPUs (Intel Xeon).", "phonopy, phonon spectrum and thermal properties from given force constants (8 atoms): 2 s on 4 vCPUs (Intel Xeon).", "phonopy, phonon density of states from given force constants (8 atoms): 2 s on 4 vCPUs (Intel Xeon).", "phonopy, phonon dispersion from given force constants (8 atoms): 3 s on 4 vCPUs (Intel Xeon).", "Together these used 34 vCPU-hours."]}}